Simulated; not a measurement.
{"formula": "AuHf3N2", "space_group": "P6_3/mmc", "property": "band gap", "method": {"name": "HSE06, without phonons or spin–orbit coupling", "program": "dft", "known_error": "In our tests HSE06 closed several narrow gaps, of up to 0.3 eV, and an optical one of 0.75 eV. A zero can also be false where the real crystal has a lower symmetry."}, "notes": ["The calculation keeps the crystal's symmetry, so it could miss a gap that needs orbitals or charges to order, or atoms to pair."], "structure": {"cell": {"a": 3.25, "c": 18.929}, "sites": [["Au", "2b", 0, 0, 0.25], ["Hf", "2a", 0, 0, 0], ["Hf", "4f", "1/3", "2/3", 0.1341], ["N", "4f", "1/3", "2/3", 0.569]], "relaxed_in": "r²SCAN", "starting_structure": "a calculated one from the Open Quantum Materials Database"}, "values": {"band_gap_eV": 0.0, "band_gap_with_spin_orbit_eV": null}, "ground_state": {"method": "r²SCAN", "program": "dft", "energy_above_hull_meV_per_atom": 99, "band_gap_eV": 0.0, "band_gap_with_spin_orbit_eV": 0.0, "magnetic_order": "none"}, "notes_on_the_results": {"notes": ["HSE06 with spin–orbit coupling wasn't run, since so plain a metal would have no gap with it either."]}, "run_times": {"this_property": ["HSE06 single point with band energies (12 atoms, 162 k-points, bands at 9 k-points): 64 s on 16 vCPUs (Intel Xeon)."]}}